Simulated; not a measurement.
{"material": "R-3m SrSn₂As₂(0001) on Fm-3m Cu(111)", "family": "joints between two conductors", "design": {"substrate": "Cu", "film": "SrSn2As2", "fit": 1}, "method": "One abrupt interface between two stoichiometric slabs in vacuum, at 0 K, with the film strained to the substrate. Indices are on the axes of each space group's standard setting. Each crystal was relaxed beforehand in r²SCAN+rVV10 in VASP. The learned potential PET-MAD ranked its faces and endings, and with D3 chose the arrangement, and but for magnetic metals and some other magnets set the film's thinning and inner displacements and each slab's far face, which DFT holds as they are. r²SCAN+rVV10 in our DFT code (PAW, 480 eV, dipole correction) relaxed up to 6 Å on each side of the interface, and the same atoms of each slab alone, for up to three pairs of endings. The values are those of the pair with the highest work of separation less the cost of its two cuts, which is the potential's less what the bare slabs gain in DFT.", "check_against_measurements": {"summary": "The works were compared with published values for 30 pairs. The 6 pairs of solid elements, whose values rest on estimated surface energies, were 0.27 J/m² off (root mean square), but the 24 of a metal on a carbide, nitride or boride, mostly measured as liquid drops and then raised by 28% (the median by which the solid metals' calculated surface energies exceed their liquids' measured surface tensions), were 1.3 J/m² too high on average, and their differences hardly beat predicting none (1.15 against 1.26 J/m²). The work functions of 41 faces, nearly all of elements, were 0.31 eV off, and 0.11 eV too low on average. Works between other compounds, and the distance, are unchecked. About a fifth of the library was added after this comparison: most of its magnets, ordered alloys and semimetals, every crystal of over 24 atoms, and those with Pr, Nd or a noble gas.", "properties": {"work of separation": {"bar": "missed, with an error in a change of 1.18 J/m², against a bar of 0.45 and 1.44 for predicting no change", "least_change_taken_as_resolved": "1.45 J/m²"}, "contact potential": {"bar": "missed, with an error in a change of 0.41 eV, against a bar of 0.30 and 0.82 for predicting no change", "least_change_taken_as_resolved": "0.45 eV"}}}, "warnings": ["Nothing tests how far the two crystals would react in time, or whether this interface could be grown. Other faces, endings or oxygen contents can give very different values."], "caution": "Some of these results are doubtful; see the notes after them.", "substrate": {"formula": "Cu", "space_group": "Fm-3m", "lattice_lengths_A": [3.569, 3.569, 3.569], "face": "(111)", "cells_in_the_ending": 1, "outer_planes_before_relaxing": "Cu, Cu at 2.1 Å", "bare_work_function_eV": 4.93}, "film": {"formula": "SrSn2As2", "space_group": "R-3m", "lattice_lengths_A": [4.23, 4.23, 26.685], "face": "(0001)", "cells_in_the_ending": 1, "outer_planes_before_relaxing": "Sn, As at 1.4 Å", "on_the_relaxed_bare_face": "each element's outermost atom lies at a depth of 0.0 Å for Sn, 1.4 Å for As and 3.3 Å for Sr", "note": "The lattice lengths are the unstrained crystal's, and the bare levels the strained film's.", "bare_work_function_eV": 3.92}, "fit": "1 cell of SrSn₂As₂(0001) on 3 of Cu(111), with [11-20] along [1-21], in 16.6 Å² and 28 atoms; the film is strained by +3.4% and +3.4% in the plane and −3.5% along its normal", "values": {"work_of_separation_J_per_m2": 1.37, "shortest_distance_across_A": 2.71, "contact_potential_eV": -1.01}, "standard_errors": {"contact_potential_eV": 0.07}, "definitions": {"work_of_separation_J_per_m2": "The energy to part the interface into two relaxed slabs, with the film still strained.", "shortest_distance_across_A": "The shortest distance between an atom of the substrate and one of the film.", "contact_potential_eV": "The film's work function less the substrate's, on the bare faces that join.", "standard_errors": "Rough allowances for tied endings, a field in a slab, charge in r²SCAN's bands or a semimetal's gap on the k-mesh. They aren't statistical, and leave out the method's own error."}, "search": ["the learned potential PET-MAD, with D3's dispersion, relaxed 32 placings, and has a work of separation of 1.44 J/m² for this one", "SrSn₂As₂ ends, before relaxing and in one cell of its face, in Sn, As at 1.4 Å"], "other_endings": [], "bonding": "shortest distance across 2.71 Å (Sn–Cu, the film's atom first); contacts within 1.17 times their covalent radii and 0.7 Å of both atoms' shortest: Sn–Cu 18.1 per nm² at 2.71–2.72 Å", "structure": {"cell_A": [[0.0, 4.372, 0.0], [-3.786, -2.186, 0.0], [0.0, 0.0, 40.96]], "symbols": "Cu Cu Cu Cu Cu Cu Cu Cu Cu Cu Cu Cu Cu Cu Cu Cu Cu Cu Sn As Sr As Sn Sn As Sr As Sn", "substrate_atoms": 18, "positions_from_the_learned_potential_A": [[-1.26, 0.72, 6.72], [-2.52, 1.45, 8.75], [-2.52, 0.0, 10.78], [-1.25, 0.73, 12.82], [-2.51, 1.47, 14.87], [-2.52, 0.01, 16.9], [-2.52, 2.91, 6.72], [-0.0, 1.45, 8.75], [-3.78, 2.19, 10.78], [-2.52, 2.91, 12.82], [-3.78, -0.72, 14.88], [-0.0, 4.37, 16.89], [-3.79, 0.72, 6.72], [-1.26, 3.64, 8.75], [-1.26, 2.19, 10.78], [-3.77, 0.73, 12.82], [-1.25, -0.72, 14.83], [-1.27, 2.19, 16.9], [-1.26, -0.68, 34.24], [-2.53, 1.51, 32.9], [-0.0, 1.51, 31.01], [-1.26, -0.68, 29.1], [-2.53, 1.51, 27.79], [-0.0, 1.5, 25.64], [-1.27, -0.68, 24.34], [-2.53, 1.51, 22.49], [-0.0, 1.51, 20.51], [-1.26, -0.68, 19.19]], "relaxed_positions_A": [[-1.26, 0.72, 6.72], [-2.52, 1.45, 8.75], [-2.52, 0.0, 10.78], [-1.26, 0.74, 12.83], [-2.53, 1.47, 14.89], [-2.52, 0.02, 16.92], [-2.52, 2.91, 6.72], [-0.0, 1.45, 8.75], [-3.78, 2.19, 10.78], [-2.52, 2.91, 12.83], [-3.79, -0.72, 14.9], [0.01, 4.38, 16.92], [-3.79, 0.72, 6.72], [-1.26, 3.64, 8.75], [-1.26, 2.19, 10.78], [-3.77, 0.73, 12.83], [-1.27, -0.72, 14.84], [-1.27, 2.19, 16.92], [-1.25, -0.7, 34.31], [-2.51, 1.49, 32.98], [0.01, 1.49, 31.09], [-1.25, -0.7, 29.17], [-2.51, 1.49, 27.87], [0.01, 1.48, 25.71], [-1.25, -0.7, 24.41], [-2.51, 1.5, 22.51], [0.02, 1.49, 20.57], [-1.26, -0.71, 19.21]], "largest_force_eV_per_A": 0.012}, "notes_on_the_results": {"warnings": ["SrSn₂As₂ has few states at its Fermi level, which its faces, strain or doping can therefore move, and it's calculated without spin–orbit coupling. On this k-mesh its slab shows a gap of 0.13 eV, within which that level is unsure, and the standard errors allow half of it."]}, "run_times": ["structure search with the learned potential PET-MAD and D3 (28 atoms): 86 s on 16 vCPUs (AMD EPYC).", "r²SCAN+rVV10 relaxation of a slab in our DFT code, 3 runs (10 to 28 atoms): 17 to 44 s each on 16 vCPUs (AMD EPYC).", "r²SCAN+rVV10 single point of a slab in our DFT code, 3 runs (10 to 28 atoms): 33 to 178 s each on 16 vCPUs (AMD EPYC)."]}